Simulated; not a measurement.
{"formula": "Sr4RhPd", "space_group": "C2/c", "property": "plasma frequency and Fermi velocity", "method": {"name": "r²SCAN", "program": "The DFT code and BoltzTraP2 26.3.1", "known_error": "In our tests on 28 metals, its plasma frequencies missed the measured ones by 13% in the median and were mostly too high, most of all in the magnets Fe and FeSn, at 1.7 and 2.6 times the measured."}, "notes": ["BoltzTraP2 interpolated the bands from 165 irreducible k-points. The sums over the Fermi surface are at 300 K, without spin–orbit coupling. The plasma frequency is Drude's, unscreened. All electrons are taken to have one mean free path λ, which isn't calculated. Correlations that make electrons heavier are left out."], "values": {"plasma_frequency_eV": 2.38, "rms_fermi_velocity_1e5_m_per_s": 3.71, "resistivity_times_mean_free_path_1e-16_ohm_m2": 34.1, "lowest_plasma_frequency_eV": 1.84, "highest_plasma_frequency_eV": 3.13, "resistivity_times_mean_free_path_along_best_axis_1e-16_ohm_m2": 21.6, "resistivity_times_mean_free_path_along_worst_axis_1e-16_ohm_m2": 49.5}, "structure": {"cell": {"a": 8.969, "b": 13.268, "c": 6.922, "beta": 104.82}, "sites": [["Sr", "8f", 0.095, 0.1745, 0.0262], ["Sr", "8f", 0.1971, 0.4332, 0.4474], ["Rh", "4e", 0, 0.0021, 0.25], ["Pd", "4e", 0, 0.629, 0.25]], "relaxed_in": "r²SCAN", "starting_structure": "a calculated one from the Alexandria database"}, "ground_state": {"method": "r²SCAN", "program": "dft", "energy_above_hull_meV_per_atom": 45, "magnetic_order": "none"}, "notes_on_the_results": {"notes": ["The plasma frequency is 3.13 eV along c, 1.97 along b and 1.84 normal to the bc plane, with a root mean square of 2.38. On their own k-mesh, these sums have 0.53 states per eV and atom at the Fermi level.", "The resistivity times λ is 21.6 × 10⁻¹⁶ Ω m² at 3° from c, 46.9 along b and 49.5 at 3° from the normal to the bc plane, with a harmonic mean of 34.1.", "The remaining notes are on the crystal's structure and ground state.", "Another structure of this formula, one from OQMD in space group C2/c too but with its atoms arranged differently, lies 32 meV per atom below the crystal."]}, "run_times": {"this_property": ["r²SCAN single point with band energies, 3 runs (12 atoms, 128 k-points): from 20 s (bands at 165 k-points) to 48 s (bands at 320 k-points) on 16 vCPUs, summing to 1.7 min.", "BoltzTraP2, band interpolation and Boltzmann transport, 2 runs (12 atoms, 6 bands): 2 s (64 irreducible k-points) and 2 s (165 irreducible k-points) on 4 vCPUs (Intel Xeon).", "Together these used 27 vCPU-minutes."]}}